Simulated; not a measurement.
{"material": "Fm-3m HfN(100) on P4/mmm TiAlN₂(001) [rock salt (100)]", "family": "joints between two conductors", "design": {"substrate": "TiAlN2", "film": "HfN", "fit": 1}, "method": "One abrupt interface between two stoichiometric slabs in vacuum, at 0 K, with the film strained to the substrate. Indices are on the axes of each space group's standard setting. Each crystal was relaxed beforehand in r²SCAN+rVV10 in VASP. The learned potential PET-MAD ranked its faces and endings, and with D3 chose the arrangement, and but for magnetic metals and some other magnets set the film's thinning and inner displacements and each slab's far face, which DFT holds as they are. r²SCAN+rVV10 in our DFT code (PAW, 480 eV, dipole correction) relaxed up to 6 Å on each side of the interface, and the same atoms of each slab alone, for up to three pairs of endings. The values are those of the pair with the highest work of separation less the cost of its two cuts, which is the potential's less what the bare slabs gain in DFT.", "check_against_measurements": {"summary": "The works were compared with published values for 30 pairs. The 6 pairs of solid elements, whose values rest on estimated surface energies, were 0.27 J/m² off (root mean square), but the 24 of a metal on a carbide, nitride or boride, mostly measured as liquid drops and then raised by 28% (the median by which the solid metals' calculated surface energies exceed their liquids' measured surface tensions), were 1.3 J/m² too high on average, and their differences hardly beat predicting none (1.15 against 1.26 J/m²). The work functions of 41 faces, nearly all of elements, were 0.31 eV off, and 0.11 eV too low on average. Works between other compounds, and the distance, are unchecked. About a fifth of the library was added after this comparison: most of its magnets, ordered alloys and semimetals, every crystal of over 24 atoms, and those with Pr, Nd or a noble gas.", "properties": {"work of separation": {"bar": "missed, with an error in a change of 1.18 J/m², against a bar of 0.45 and 1.44 for predicting no change", "least_change_taken_as_resolved": "1.45 J/m²"}, "contact potential": {"bar": "missed, with an error in a change of 0.41 eV, against a bar of 0.30 and 0.82 for predicting no change", "least_change_taken_as_resolved": "0.45 eV"}}}, "warnings": ["Under this face, TiAlN₂'s ordered cell has planes with unlike shares of Al and Ti, where a random alloy's are alike. So its bare levels and the values belong to this ordering and ending, and needn't be the alloy's.", "TiAlN₂ is a small ordered cell, which stands for a crystal whose mixed atoms are usually disordered.", "Nothing tests how far the two crystals would react in time, or whether this interface could be grown. Other faces, endings or oxygen contents can give very different values."], "substrate": {"formula": "TiAlN2", "space_group": "P4/mmm", "lattice_lengths_A": [2.923, 2.923, 4.207], "face": "(001)", "cells_in_the_ending": 1, "outer_planes_before_relaxing": "TiN, AlN at 2.1 Å", "on_the_relaxed_bare_face": "each element's outermost atom lies at a depth of 0.0 Å for N, 0.0 Å for Ti and 2.1 Å for Al", "bare_work_function_eV": 1.65}, "film": {"formula": "HfN", "space_group": "Fm-3m", "lattice_lengths_A": [4.514, 4.514, 4.514], "face": "(100)", "cells_in_the_ending": 1, "outer_planes_before_relaxing": "HfN, HfN at 2.3 Å", "on_the_relaxed_bare_face": "each element's outermost atom lies at a depth of 0.0 Å for N and 0.2 Å for Hf", "note": "The lattice lengths are the unstrained crystal's, and the bare levels the strained film's.", "bare_work_function_eV": 2.22}, "fit": "4 cells of HfN(100) on 5 of TiAlN₂(001), with [01-1] along [120], in 42.7 Å² and 108 atoms; the film is strained by +2.4% and +2.4% in the plane and −0.5% along its normal", "values": {"work_of_separation_J_per_m2": 1.61, "shortest_distance_across_A": 2.18, "contact_potential_eV": 0.57}, "standard_errors": {}, "definitions": {"work_of_separation_J_per_m2": "The energy to part the interface into two relaxed slabs, with the film still strained.", "shortest_distance_across_A": "The shortest distance between an atom of the substrate and one of the film.", "contact_potential_eV": "The film's work function less the substrate's, on the bare faces that join."}, "search": ["the learned potential PET-MAD, with D3's dispersion, relaxed 32 placings of 2 pairs of endings, and has a work of separation of 1.36 J/m² for this one", "TiAlN₂ ends, before relaxing and in one cell of its face, in TiN, AlN at 2.1 Å", "HfN ends, before relaxing and in one cell of its face, in HfN, HfN at 2.3 Å", "TiAlN₂'s indices are on its ordered cell's axes, and its (001) is the (100) face of its parent rock salt"], "other_endings": ["in the same DFT with TiAlN₂ ending in AlN, TiN at 2.1 Å, which ranks 0.24 J/m² behind: contact potential −0.36 eV and work of separation 1.36 J/m², with a bare work function of 2.58 eV for TiAlN₂ and N–Al nearest across (its joined cell's furthest atom, of Al, moved 0.36 Å)"], "bonding": "shortest distance across 2.18 Å (N–Ti, the film's atom first); contacts within 1.17 times their covalent radii and 0.7 Å of both atoms' shortest: N–Ti 2.3 per nm² at 2.18 Å, Hf–N 9.4 per nm² at 2.69–2.83 Å, Hf–Ti 18.7 per nm² at 2.88–3.41 Å", "structure": {"cell_A": [[2.923, 5.847, 0.0], [-5.847, 2.923, 0.0], [0.0, 0.0, 38.4]], "symbols": "Al N Ti N Al N Ti N Al N Ti N Al N Ti N Al N Ti N Al N Ti N Al N Ti N Al N Ti N Al N Ti N Al N Ti N Al N Ti N Al N Ti N Al N Ti N Al N Ti N Al N Ti N Hf N Hf N Hf N Hf N Hf N Hf N Hf N Hf N Hf N Hf N Hf N Hf N Hf N Hf N Hf N Hf N Hf N Hf N Hf N Hf N Hf N Hf N Hf N Hf N", "substrate_atoms": 60, "positions_from_the_learned_potential_A": [[-2.92, 2.93, 7.12], [-1.47, 4.39, 7.03], [-1.46, 4.38, 9.19], [-2.92, 2.92, 9.2], [-2.92, 2.92, 11.27], [-1.46, 4.39, 11.27], [-1.47, 4.38, 13.36], [-2.93, 2.92, 13.35], [-2.95, 2.95, 15.46], [-1.48, 4.37, 15.42], [-1.4, 4.34, 17.48], [-2.95, 2.91, 17.5], [-2.92, 5.85, 7.12], [-1.47, 7.31, 7.03], [-1.46, 7.31, 9.19], [-2.92, 5.85, 9.2], [-2.92, 5.85, 11.27], [-1.46, 7.31, 11.27], [-1.47, 7.31, 13.36], [-2.92, 5.84, 13.34], [-2.95, 5.81, 15.47], [-1.48, 7.32, 15.41], [-1.48, 7.24, 17.46], [-2.9, 5.82, 17.54], [-0.0, 0.0, 7.12], [-4.39, 4.39, 7.03], [-4.39, 4.38, 9.19], [2.92, 5.85, 9.2], [0.0, 0.0, 11.27], [-4.39, 4.39, 11.27], [-4.38, 4.39, 13.35], [-0.0, 0.0, 13.35], [-5.82, 2.95, 15.46], [-4.38, 4.39, 15.45], [-4.4, 4.38, 17.82], [-0.0, 0.02, 17.48], [-0.0, 2.93, 7.12], [1.46, 4.39, 7.03], [1.46, 4.38, 9.19], [-0.0, 2.92, 9.2], [0.0, 2.92, 11.27], [1.46, 4.39, 11.27], [1.47, 4.38, 13.36], [0.0, 2.92, 13.34], [0.04, 2.9, 15.47], [1.48, 4.36, 15.42], [1.52, 4.45, 17.5], [0.02, 2.94, 17.52], [-0.0, 5.85, 7.12], [-1.47, 1.46, 7.03], [-1.46, 1.46, 9.19], [-0.0, 5.85, 9.2], [0.0, 5.85, 11.27], [-1.46, 1.46, 11.27], [-1.46, 1.47, 13.36], [0.0, 5.84, 13.35], [0.0, 5.84, 15.4], [-1.45, 1.48, 15.42], [-1.53, 1.5, 17.47], [0.0, 5.84, 17.29], [-4.47, 4.43, 31.19], [-0.82, 0.77, 31.37], [-0.82, 0.77, 29.05], [-4.47, 4.43, 29.08], [-4.47, 4.43, 26.81], [-0.82, 0.77, 26.81], [-0.81, 0.77, 24.57], [-4.47, 4.43, 24.56], [-4.47, 4.43, 22.3], [-0.82, 0.77, 22.3], [-0.77, 0.6, 20.12], [-4.46, 4.41, 20.02], [-3.01, 7.35, 31.19], [0.65, 3.7, 31.37], [0.64, 3.7, 29.05], [-3.01, 7.35, 29.08], [-3.01, 7.35, 26.81], [0.64, 3.7, 26.81], [0.64, 3.69, 24.57], [-3.01, 7.35, 24.59], [-3.02, 7.34, 22.34], [0.64, 3.69, 22.29], [0.48, 3.63, 20.08], [-3.03, 7.36, 20.1], [-1.55, 2.97, 31.19], [-3.74, 2.23, 31.37], [-3.74, 2.24, 29.05], [-1.55, 2.97, 29.08], [-1.55, 2.97, 26.81], [-3.74, 2.24, 26.81], [-3.74, 2.24, 24.57], [-1.55, 2.96, 24.59], [-1.55, 2.97, 22.34], [-3.74, 2.23, 22.29], [-3.55, 2.28, 20.09], [-1.54, 2.96, 20.1], [-0.09, 5.89, 31.19], [-2.28, 5.16, 31.37], [-2.28, 5.16, 29.05], [-0.09, 5.89, 29.08], [-0.09, 5.89, 26.81], [-2.28, 5.16, 26.81], [-2.29, 5.16, 24.57], [-0.09, 5.89, 24.61], [-0.1, 5.89, 22.37], [-2.28, 5.16, 22.28], [-2.33, 5.34, 20.05], [-0.09, 5.89, 20.26]], "relaxed_positions_A": [[-2.92, 2.93, 7.12], [-1.47, 4.39, 7.03], [-1.46, 4.38, 9.19], [-2.92, 2.92, 9.2], [-2.92, 2.92, 11.27], [-1.46, 4.39, 11.27], [-1.47, 4.38, 13.37], [-2.93, 2.92, 13.35], [-2.96, 2.95, 15.5], [-1.48, 4.38, 15.45], [-1.42, 4.34, 17.55], [-2.95, 2.92, 17.52], [-2.92, 5.85, 7.12], [-1.47, 7.31, 7.03], [-1.46, 7.31, 9.19], [-2.92, 5.85, 9.2], [-2.92, 5.85, 11.27], [-1.46, 7.31, 11.27], [-1.47, 7.32, 13.37], [-2.92, 5.84, 13.35], [-2.95, 5.81, 15.51], [-1.47, 7.33, 15.44], [-1.49, 7.26, 17.53], [-2.92, 5.82, 17.56], [-0.0, 0.0, 7.12], [-4.39, 4.39, 7.03], [-4.39, 4.38, 9.19], [2.92, 5.85, 9.2], [0.0, 0.0, 11.27], [-4.39, 4.39, 11.27], [-4.39, 4.39, 13.35], [-0.0, 0.0, 13.35], [-5.83, 2.96, 15.5], [-4.39, 4.39, 15.47], [-4.4, 4.38, 17.89], [-0.0, 0.02, 17.51], [-0.0, 2.93, 7.12], [1.46, 4.39, 7.03], [1.46, 4.38, 9.19], [-0.0, 2.92, 9.2], [0.0, 2.92, 11.27], [1.46, 4.39, 11.27], [1.47, 4.37, 13.37], [0.0, 2.93, 13.35], [0.04, 2.9, 15.51], [1.46, 4.36, 15.45], [1.51, 4.43, 17.57], [0.02, 2.93, 17.55], [-0.0, 5.85, 7.12], [-1.47, 1.46, 7.03], [-1.46, 1.46, 9.19], [-0.0, 5.85, 9.2], [0.0, 5.85, 11.27], [-1.46, 1.46, 11.27], [-1.45, 1.47, 13.37], [0.0, 5.85, 13.36], [0.0, 5.84, 15.43], [-1.44, 1.47, 15.44], [-1.52, 1.5, 17.54], [-0.0, 5.85, 17.36], [-4.46, 4.42, 31.22], [-0.81, 0.77, 31.4], [-0.81, 0.77, 29.08], [-4.46, 4.42, 29.11], [-4.47, 4.42, 26.85], [-0.81, 0.77, 26.85], [-0.77, 0.77, 24.6], [-4.47, 4.42, 24.62], [-4.46, 4.42, 22.38], [-0.82, 0.76, 22.35], [-0.77, 0.61, 20.18], [-4.45, 4.41, 20.06], [-3.0, 7.35, 31.22], [0.65, 3.69, 31.4], [0.65, 3.69, 29.08], [-3.0, 7.35, 29.11], [-3.0, 7.35, 26.85], [0.65, 3.69, 26.85], [0.65, 3.65, 24.6], [-3.0, 7.35, 24.64], [-3.0, 7.34, 22.39], [0.64, 3.7, 22.34], [0.51, 3.65, 20.15], [-3.02, 7.35, 20.16], [-1.54, 2.96, 31.22], [-3.73, 2.23, 31.4], [-3.73, 2.23, 29.08], [-1.54, 2.96, 29.11], [-1.54, 2.96, 26.85], [-3.74, 2.23, 26.85], [-3.74, 2.27, 24.6], [-1.54, 2.96, 24.64], [-1.54, 2.96, 22.39], [-3.73, 2.22, 22.34], [-3.56, 2.26, 20.16], [-1.53, 2.96, 20.16], [-0.08, 5.89, 31.22], [-2.27, 5.15, 31.4], [-2.27, 5.16, 29.08], [-0.08, 5.88, 29.11], [-0.08, 5.89, 26.85], [-2.27, 5.15, 26.85], [-2.31, 5.15, 24.6], [-0.08, 5.88, 24.65], [-0.09, 5.88, 22.39], [-2.26, 5.16, 22.33], [-2.31, 5.31, 20.13], [-0.07, 5.88, 20.26]], "largest_force_eV_per_A": 0.069}, "run_times": ["structure search with the learned potential PET-MAD and D3 (108 atoms): 128 s on 16 vCPUs (AMD EPYC).", "r²SCAN+rVV10 relaxation of a slab in our DFT code, 5 runs (48 to 108 atoms): 44 to 546 s each on 16 vCPUs (AMD EPYC, Intel Xeon).", "r²SCAN+rVV10 single point of a slab in our DFT code, 5 runs (48 to 108 atoms): 18 to 205 s each on 16 vCPUs (AMD EPYC)."]}